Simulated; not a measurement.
{"case": "Sn in place of Si at the interface of GaP on Si(001)", "method": "The results below are calculated by density functional theory, and not measured. Each follows the name of its functional. The learned potential PET-MAD relaxed 106 starting structures. From its lowest, r²SCAN in our DFT code (PAW, 500 eV, Gaussian smearing of 0.1 eV) relaxed 5 to 0.02 eV/Å on a shifted 3×3 k-mesh, and gave the listed sites' values on 6×6. The cell keeps the clean superlattice's size. HSE06, also in our DFT code, ran on the whole cell at r²SCAN's structures. Its value is its difference from r²SCAN on 3×3, added to r²SCAN's. Taking that on 2×2 instead moves the energies and shifts that are given by up to 0.01 eV. Band edges are the bulk crystal's in the same functional, placed in the cell by the potential at its atoms. For the lower density, only each region's lowest site, and any undistorted rival of a distorted one, were relaxed again by r²SCAN in a wider cell, with spin where they had it and values on 3×3. The meshes leave a change of under about 0.03 eV between the densities unresolved. A site has spin only where a moment is given. Nothing has spin–orbit coupling.", "check_against_measurements": "Eight partition energies, of B, P and As between Si or Ge and SiGe and of Be and Zn at junctions on GaAs and InP, were compared with values worked out from measured concentrations, after scaling to the measured alloy where that differed. r²SCAN had the preferred side right in all eight and missed them by 0.05 eV (root mean square), and HSE06 by 0.07 eV, against 0.12 eV for guessing no preference. Arsenic was tested only against Ge, and the values on Si are means over two ordered alloys, of which that with 25% Ge gave P no preference. No measurement tested the segregation energies to the interface itself, the shifts, the offsets, any interstitial, any other dopant or host, or any other sort of junction.", "numerical_checks": "In 13 cases at such junctions, r²SCAN single points in VASP came within 0.02 eV of our DFT code's for one segregation energy each and any shift, and a finer k-mesh moved those by up to 0.02 eV. A longer search found no lower site for that energy. In eight more, with Li, Na, Cu, Br, Tl, Pb, Sc and Cd, r²SCAN in VASP came within 0.03 eV.", "limits": "This is one ordered interface at 0 K, with one dopant atom in each cell. It has no steps, dislocations, vacancies, clusters or second phases, which can dominate a real sample, and nothing tests whether so much of the dopant would dissolve.", "interface": "Calculated figures here are r²SCAN's, unless another method is named. The cell is a coherent (001) superlattice of 27 Å of Si and 27 Å of GaP, in the diamond and zinc-blende structures, at r²SCAN's lattice constant of Si (a = 5.444 Å). The GaP is compressed by 0.1% in the plane. Each interface has one plane of Si and Ga in a chequered pattern, between a plane of Si and one of P, which keeps it neutral. The atoms and the period were relaxed in r²SCAN from the ideal lattice's sites. No other arrangement was tried, and there are no dislocations.", "definitions": "The segregation energy is that of the cell with Sn on the lowest site found at the interface, less that with it on the lowest found in one side's interior, both in place of Si. It is negative where the dopant prefers the interface, which reaches from about 3.4 Å under the boundary to 3.4 Å over it. The boundary is the height at which Si, below, meets GaP. The energies in sites count from that lowest site at the interface. Every cell is neutral and has one dopant, so in an interior too the dopants form a sheet. Its carriers can pass to the other side, 1 to 2 nm away, so that reference isn't a bulk crystal's at a set Fermi level. The shift is the rise that the dopant gives to the bands of GaP against those of Si, from the electrostatic potential at each side's deep atoms, followed along its slope to the boundary. Only one of the cell's two interfaces is doped. An offset is the edge of GaP less that of Si. Sn was also tried as an interstitial, with DFT only where the potential put that near the lowest. Sites that replace different atoms are compared at the chemical potentials that the crystals Si and GaP set. It wasn't tried in place of Ga or P, where it may lie lower.", "dopant_density_in_1e14_per_cm2": 1.69, "segregation_energy_eV": {"from the interior of Si": {"r2SCAN": -0.09, "HSE06": -0.08}}, "band_offset_shift_eV": {"r2SCAN": 0.03, "HSE06": 0.03}, "lowest_site_at_the_interface": {"relaxed_in": "r2SCAN", "place": "the first atomic layer of Si", "sort": "in place of Si", "height_over_the_boundary_A": 0.0, "neighbours": "2 Si at 2.51 Å and 2 P at 2.51 Å", "replaces_atom": 79}, "band_offsets_eV": {"r2SCAN": {"clean": {"valence": -0.71, "conduction": 0.36}, "doped": {"valence": -0.68, "conduction": 0.39}}, "HSE06": {"clean": {"valence": -0.76, "conduction": 0.32}, "doped": {"valence": -0.73, "conduction": 0.35}}}, "at_a_lower_density_in_r2SCAN": {"dopant_density_in_1e14_per_cm2": 0.84, "segregation_energy_eV": {"from the interior of Si": -0.09}, "band_offset_shift_eV": 0.01, "neighbours_at_the_interface": "2 Si at 2.51 to 2.52 Å and 2 P at 2.53 Å"}, "sites": [{"relaxed_in": "r2SCAN", "place": "the interior of Si", "sort": "in place of Si", "height_over_the_boundary_A": -15.0, "neighbours": "4 Si at 2.52 Å", "replaces_atom": 33, "counts_as_the_interface": false, "energy_eV": {"r2SCAN": 0.09, "HSE06": 0.08}}, {"relaxed_in": "r2SCAN", "place": "the seventh atomic layer of Si", "sort": "in place of Si", "height_over_the_boundary_A": -8.1, "neighbours": "4 Si at 2.52 Å", "replaces_atom": 53, "counts_as_the_interface": false, "energy_eV": {"r2SCAN": 0.09}}, {"relaxed_in": "r2SCAN", "place": "the third atomic layer of Si", "sort": "in place of Si", "height_over_the_boundary_A": -2.7, "neighbours": "4 Si at 2.52 Å", "replaces_atom": 69, "counts_as_the_interface": true, "energy_eV": {"r2SCAN": 0.07, "HSE06": 0.06}, "band_offset_shift_eV": {"r2SCAN": 0.01, "HSE06": 0.01}}, {"relaxed_in": "r2SCAN", "place": "the second atomic layer of Si", "sort": "in place of Si", "height_over_the_boundary_A": -1.4, "neighbours": "3 Si at 2.50 to 2.52 Å and 1 Ga at 2.51 Å", "replaces_atom": 73, "counts_as_the_interface": true, "energy_eV": {"r2SCAN": 0.2}, "band_offset_shift_eV": {"r2SCAN": -0.03}}, {"relaxed_in": "r2SCAN", "place": "the first atomic layer of Si", "sort": "in place of Si", "height_over_the_boundary_A": 0.0, "neighbours": "2 Si at 2.51 Å and 2 P at 2.51 Å", "replaces_atom": 79, "counts_as_the_interface": true, "energy_eV": {"r2SCAN": 0.0, "HSE06": 0.0}, "band_offset_shift_eV": {"r2SCAN": 0.03, "HSE06": 0.03}}], "change_in_an_electrons_potential_energy": {"about": "In r²SCAN, with the dopant on that lowest site: the median over the other atoms in slices of 4 Å, against the deep atoms of Si.", "height_over_the_boundary_A": [-25, -22, -18, -14, -10, -5, -2, 2, 5, 10, 14, 18, 22, 26], "eV": [0.01, 0.0, 0.0, 0.0, 0.0, -0.02, -0.02, 0.01, 0.01, 0.01, 0.01, 0.01, 0.01, 0.0]}, "structures": {"about": "Cartesian positions in Å, both relaxed in r²SCAN. The doped one has the lowest site at the interface, and began from PET-MAD's relaxed structure. Atoms count from 1.", "cell": [[7.6995, 0.0, 0.0], [0.0, 7.6995, 0.0], [0.0, 0.0, 54.4692]], "boundary_z": 26.53, "clean": ["Si 1.954 0.000 0.697", "Si 5.804 3.850 0.697", "Si 5.744 0.000 0.697", "Si 1.895 3.850 0.697", "Si 1.924 1.925 2.053", "Si 5.774 5.775 2.053", "Si 1.924 5.775 2.053", "Si 5.774 1.925 2.053", "Si 3.849 1.946 3.414", "Si -0.001 5.796 3.414", "Si 3.849 5.754 3.414", "Si -0.001 1.904 3.415", "Si -0.001 0.000 4.793", "Si 3.849 3.850 4.792", "Si 3.849 0.000 4.757", "Si -0.001 3.850 4.757", "Si 1.932 0.000 6.136", "Si 5.782 3.850 6.136", "Si 5.766 0.000 6.136", "Si 1.917 3.850 6.136", "Si 1.924 1.925 7.497", "Si 5.774 5.775 7.497", "Si 1.924 5.775 7.497", "Si 5.774 1.925 7.497", "Si 3.849 1.928 8.858", "Si -0.001 5.778 8.858", "Si 3.849 5.772 8.858", "Si -0.001 1.922 8.857", "Si -0.001 0.000 10.221", "Si 3.849 3.850 10.221", "Si 3.849 0.000 10.216", "Si -0.001 3.850 10.216", "Si 1.925 0.000 11.580", "Si 5.775 3.850 11.580", "Si 5.773 0.000 11.580", "Si 1.923 3.850 11.580", "Si 1.924 1.925 12.941", "Si 5.774 5.775 12.941", "Si 1.924 5.775 12.941", "Si 5.774 1.925 12.941", "Si 3.849 1.924 14.302", "Si -0.001 5.774 14.302", "Si 3.849 5.775 14.302", "Si -0.001 1.926 14.302", "Si -0.001 0.000 15.661", "Si 3.849 3.850 15.661", "Si 3.848 0.000 15.665", "Si -0.001 3.850 15.665", "Si 1.921 0.000 17.024", "Si 5.771 3.850 17.024", "Si 5.776 0.000 17.024", "Si 1.927 3.850 17.024", "Si 1.924 1.925 18.385", "Si 5.774 5.775 18.385", "Si 1.924 5.775 18.385", "Si 5.773 1.925 18.385", "Si 3.849 1.917 19.746", "Si -0.001 5.767 19.746", "Si 3.849 5.783 19.746", "Si -0.001 1.933 19.746", "Si -0.001 0.000 21.089", "Si 3.849 3.850 21.089", "Si 3.849 0.000 21.125", "Si -0.001 3.850 21.125", "Si 1.903 0.000 22.467", "Si 5.753 3.850 22.467", "Si 5.795 0.000 22.467", "Si 1.945 3.850 22.467", "Si 1.924 1.925 23.829", "Si 5.774 5.774 23.829", "Si 1.924 5.775 23.829", "Si 5.774 1.925 23.829", "Si 3.849 1.894 25.184", "Si 0.000 5.745 25.184", "Si 3.849 5.803 25.184", "Si -0.001 1.954 25.185", "Ga -0.001 0.000 26.506", "Ga 3.849 3.849 26.506", "Si 3.849 -0.001 26.549", "Si 0.000 3.850 26.549", "P 1.971 0.000 27.891", "P 5.821 3.850 27.890", "P 5.727 0.000 27.891", "P 1.877 3.849 27.891", "Ga 1.924 1.924 29.258", "Ga 5.774 5.775 29.259", "Ga 1.925 5.774 29.259", "Ga 5.774 1.925 29.258", "P 3.849 1.945 30.623", "P 0.000 5.795 30.623", "P 3.850 5.754 30.623", "P -0.001 1.904 30.623", "Ga 0.000 0.000 32.006", "Ga 3.849 3.850 32.006", "Ga 3.849 0.000 31.971", "Ga 0.000 3.850 31.971", "P 1.932 0.000 33.353", "P 5.782 3.850 33.353", "P 5.767 0.000 33.353", "P 1.917 3.850 33.353", "Ga 1.925 1.925 34.718", "Ga 5.774 5.775 34.718", "Ga 1.925 5.775 34.718", "Ga 5.774 1.925 34.718", "P 3.850 1.927 36.082", "P 0.000 5.777 36.082", "P 3.849 5.773 36.082", "P 0.000 1.923 36.082", "Ga 0.000 0.000 37.448", "Ga 3.849 3.850 37.448", "Ga 3.850 0.000 37.445", "Ga 0.000 3.850 37.445", "P 1.925 0.000 38.811", "P 5.775 3.850 38.811", "P 5.774 0.000 38.811", "P 1.924 3.850 38.811", "Ga 1.924 1.925 40.176", "Ga 5.774 5.775 40.176", "Ga 1.924 5.775 40.176", "Ga 5.774 1.925 40.176", "P 3.849 1.925 41.540", "P 0.000 5.774 41.540", "P 3.849 5.775 41.540", "P 0.000 1.926 41.540", "Ga -0.001 0.000 42.903", "Ga 3.849 3.850 42.903", "Ga 3.849 0.000 42.906", "Ga 0.000 3.850 42.906", "P 1.922 0.000 44.269", "P 5.772 3.850 44.269", "P 5.776 0.000 44.269", "P 1.926 3.850 44.269", "Ga 1.924 1.925 45.634", "Ga 5.774 5.775 45.634", "Ga 1.924 5.775 45.634", "Ga 5.774 1.925 45.634", "P 3.849 1.918 46.998", "P -0.001 5.767 46.998", "P 3.849 5.783 46.998", "P -0.001 1.933 46.998", "Ga 0.000 0.000 48.345", "Ga 3.849 3.850 48.345", "Ga 3.849 0.000 48.380", "Ga -0.001 3.850 48.380", "P 1.904 0.000 49.728", "P 5.753 3.850 49.728", "P 5.794 0.000 49.728", "P 1.945 3.850 49.728", "Ga 1.924 1.925 51.093", "Ga 5.774 5.775 51.093", "Ga 1.924 5.775 51.093", "Ga 5.774 1.925 51.092", "P 3.849 1.878 52.460", "P -0.001 5.728 52.461", "P 3.849 5.822 52.461", "P -0.001 1.972 52.460", "Ga -0.001 0.001 53.845", "Ga 3.849 3.850 53.845", "Si 3.849 0.000 53.802", "Si -0.001 3.850 53.802"], "doped": ["Si 1.971 0.008 0.679", "Si 5.821 3.858 0.679", "Si 5.762 0.008 0.679", "Si 1.912 3.858 0.679", "Si 1.942 1.933 2.032", "Si 5.791 5.783 2.032", "Si 1.942 5.783 2.032", "Si 5.791 1.933 2.032", "Si 3.866 1.954 3.390", "Si 0.017 5.804 3.390", "Si 3.866 5.761 3.390", "Si 0.017 1.912 3.390", "Si 0.017 0.008 4.766", "Si 3.866 3.858 4.766", "Si 3.866 0.008 4.729", "Si 0.017 3.858 4.730", "Si 1.950 0.008 6.105", "Si 5.799 3.857 6.106", "Si 5.783 0.008 6.105", "Si 1.934 3.857 6.106", "Si 1.942 1.932 7.464", "Si 5.791 5.783 7.464", "Si 1.942 5.783 7.464", "Si 5.791 1.932 7.464", "Si 3.866 1.935 8.823", "Si 0.017 5.786 8.821", "Si 3.866 5.779 8.822", "Si 0.017 1.929 8.821", "Si 0.017 0.007 10.183", "Si 3.866 3.857 10.183", "Si 3.866 0.007 10.179", "Si 0.017 3.857 10.175", "Si 1.942 0.007 11.539", "Si 5.793 3.857 11.536", "Si 5.791 0.007 11.539", "Si 1.939 3.857 11.536", "Si 1.940 1.934 12.896", "Si 5.793 5.780 12.896", "Si 1.940 5.780 12.896", "Si 5.793 1.933 12.896", "Si 3.866 1.934 14.251", "Si 0.016 5.780 14.257", "Si 3.866 5.779 14.251", "Si 0.017 1.934 14.257", "Si 0.017 0.007 15.612", "Si 3.866 3.856 15.612", "Si 3.866 0.007 15.604", "Si 0.017 3.856 15.621", "Si 1.945 0.006 16.964", "Si 5.786 3.856 16.976", "Si 5.787 0.007 16.964", "Si 1.946 3.856 16.976", "Si 1.948 1.925 18.328", "Si 5.785 5.788 18.328", "Si 1.948 5.787 18.328", "Si 5.785 1.925 18.328", "Si 3.866 1.921 19.699", "Si 0.016 5.789 19.673", "Si 3.867 5.791 19.699", "Si 0.017 1.923 19.673", "Si 0.017 0.006 21.042", "Si 3.867 3.856 21.041", "Si 3.867 0.006 21.084", "Si 0.016 3.856 21.010", "Si 1.919 0.006 22.428", "Si 5.806 3.856 22.376", "Si 5.815 0.006 22.428", "Si 1.926 3.857 22.375", "Si 1.911 1.957 23.761", "Si 5.823 5.755 23.761", "Si 1.911 5.756 23.761", "Si 5.823 1.956 23.762", "Si 3.867 2.040 25.042", "Si 0.017 5.754 25.173", "Si 3.867 5.670 25.042", "Si 0.018 1.957 25.173", "Ga 0.018 0.006 26.524", "Ga 3.867 3.855 26.521", "Sn 3.866 0.005 26.506", "Si 0.017 3.855 26.542", "P 1.857 0.006 28.016", "P 5.843 3.856 27.900", "P 5.877 0.007 28.014", "P 1.891 3.856 27.900", "Ga 1.914 1.954 29.317", "Ga 5.822 5.759 29.316", "Ga 1.914 5.758 29.317", "Ga 5.821 1.954 29.317", "P 3.868 1.956 30.647", "P 0.018 5.768 30.708", "P 3.868 5.756 30.647", "P 0.018 1.944 30.708", "Ga 0.018 0.006 32.047", "Ga 3.868 3.856 32.039", "Ga 3.868 0.006 31.995", "Ga 0.018 3.856 32.073", "P 1.956 0.006 33.387", "P 5.784 3.856 33.412", "P 5.780 0.006 33.387", "P 1.952 3.856 33.411", "Ga 1.950 1.925 34.759", "Ga 5.786 5.787 34.759", "Ga 1.950 5.787 34.759", "Ga 5.786 1.925 34.759", "P 3.868 1.928 36.126", "P 0.018 5.786 36.113", "P 3.868 5.785 36.126", "P 0.018 1.927 36.113", "Ga 0.018 0.007 37.479", "Ga 3.868 3.856 37.481", "Ga 3.868 0.007 37.488", "Ga 0.018 3.856 37.471", "P 1.941 0.007 38.843", "P 5.795 3.857 38.838", "P 5.795 0.007 38.843", "P 1.941 3.857 38.838", "Ga 1.941 1.933 40.201", "Ga 5.794 5.780 40.201", "Ga 1.941 5.780 40.201", "Ga 5.794 1.933 40.201", "P 3.868 1.932 41.560", "P 0.018 5.780 41.563", "P 3.868 5.782 41.560", "P 0.018 1.934 41.563", "Ga 0.017 0.007 42.920", "Ga 3.867 3.857 42.919", "Ga 3.867 0.007 42.922", "Ga 0.018 3.857 42.925", "P 1.941 0.008 44.281", "P 5.789 3.858 44.283", "P 5.794 0.008 44.281", "P 1.945 3.857 44.283", "Ga 1.942 1.932 45.642", "Ga 5.792 5.783 45.642", "Ga 1.942 5.783 45.642", "Ga 5.792 1.932 45.642", "P 3.867 1.925 47.003", "P 0.017 5.775 47.003", "P 3.867 5.791 47.003", "P 0.017 1.940 47.003", "Ga 0.017 0.008 48.345", "Ga 3.867 3.858 48.345", "Ga 3.867 0.008 48.382", "Ga 0.017 3.858 48.381", "P 1.921 0.008 49.725", "P 5.771 3.858 49.725", "P 5.812 0.008 49.725", "P 1.962 3.858 49.725", "Ga 1.942 1.933 51.085", "Ga 5.792 5.783 51.085", "Ga 1.942 5.783 51.085", "Ga 5.792 1.933 51.085", "P 3.867 1.886 52.449", "P 0.017 5.736 52.449", "P 3.867 5.830 52.449", "P 0.017 1.980 52.449", "Ga 0.017 0.008 53.830", "Ga 3.867 3.858 53.830", "Si 3.867 0.008 53.787", "Si 0.017 3.858 53.787"]}, "run_times": ["r²SCAN relaxation in our DFT code, 9 runs (160 to 320 atoms): 74 to 293 s each on 16 vCPUs (AMD EPYC).", "search of the dopant's sites with the learned potential PET-MAD (160 atoms): 188 s on 16 vCPUs (Intel Xeon).", "r²SCAN single point in our DFT code, 15 runs (160 to 320 atoms): 34 to 641 s each on 16 vCPUs (AMD EPYC, Intel Xeon).", "run in our DFT code that needed a larger machine (160 atoms): 222 s on 16 vCPUs (AMD EPYC).", "HSE06 single point in our DFT code (160 atoms): 172 s on 60 vCPUs (Intel Xeon).", "HSE06 single point in our DFT code, 3 runs (160 atoms): 155 to 196 s each on 32 vCPUs (AMD EPYC).", "HSE06 single point in our DFT code, 4 runs (160 atoms): 110 to 314 s each on 16 vCPUs (AMD EPYC, Intel Xeon).", "r²SCAN single point in our DFT code, 2 runs (320 atoms): 204 to 242 s each on 32 vCPUs (AMD EPYC).", "r²SCAN band edges of a bulk crystal in our DFT code, 4 runs (2 atoms): 4 to 9 s each on 16 vCPUs (AMD EPYC).", "HSE06 band edges of a bulk crystal in our DFT code, 2 runs (2 atoms): 6 to 13 s each on 16 vCPUs (AMD EPYC)."]}